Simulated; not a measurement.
{"property": "adsorption energy", "adsorbate": "BMe3", "adsorbate_name": "trimethylborane", "adsorbate_formula": "C3H9B", "surface": "bare C54-TiSi₂(001)", "series": ["Adsorption of compounds of B on bare C54-TiSi₂(001), changing the ligands", "Adsorption of the compounds MMe3 on bare C54-TiSi₂(001), changing the central atom M", "Adsorption of BMe3 on bare silicides and aluminides, changing the compound"], "definition": "The energy of the slab with one adsorbate, less those of the relaxed clean slab and the free adsorbate, so that a negative one means binding. It has no zero-point, thermal or spin–orbit term.", "method": "Plane-wave PAW DFT, with a dipole correction and Gaussian smearing of 0.2 eV, extrapolated to none. r²SCAN+rVV10 relaxed the slabs at a cutoff of 570 eV with a shifted 2×2 mesh, and their energies are single points with a Γ-centred 3×3 mesh. rev-vdW-DF2, vdW-DF2 and optB88-vdW each relaxed the lowest structure and its references again, with no search of its own (so a looser form may be lower in it) and with the slab scaled to its own lattice, at 510 eV (570 for vdW-DF2 and optB88-vdW). The free adsorbate is in a box, at Γ with 0.01 eV of smearing, relaxed from a conformer that the learned potential OrbMol chose. The DFT code's cutoffs are the middle of a smooth edge, and its single points have its search for lower electronic states. The slab's runs have no spin.", "slab": "The slab was cut from the bulk crystal, with 4 atomic layers. The lowest 2 are held at the bulk's places. Its cell has 32 Ti and 64 Si, and one adsorbate on one side, which is 0.64 per nm².", "search": "The learned potential PET-MAD with D3 and another learned potential proposed poses from 240 starts and 48 further moves. DFT took a few steps in 10 trials, and went on to relax 5. The search was for the whole molecule, and didn't look for its reactions, whose products may lie much lower. Starts were put in contact, so a barrier may lie between the gas and a structure here.", "known_errors": "This sort of face wasn't checked against measurements. On others r²SCAN+rVV10 mostly bound small adsorbates too strongly, with mean errors of 23% for atoms, radicals and CO on bare metals, 31% for other molecules there and 41% on bare conducting compounds. Against the RPA on its own structures, on Cu, Ru, Mo and TiN, r²SCAN+rVV10 bound molecules more strongly by 0.42 eV on average (44%, in 38 cases), and atoms and radicals by 0.45 eV (12%, in 17). rev-vdW-DF2 did so by 21% and 13%. In 70 random cases, two searches that were at least as thorough as this one differed by over 0.05 eV in five (by up to 1.2 eV, or about 50%), and in a sixth only one of them found a minimum with the molecule whole. So a lower structure is missed in a few per cent or more. In 25 cases, 1.3 to 2 times the area moved the energy by 0.02 eV on average (1%), and 0.19 at most. On ten metallic faces two more held layers moved CO's and O's energies by 0.06 eV on average (2%), and by 0.13 at most.", "notes": ["This four-layer slab takes a slight (2×1) distortion, which is calculated and not a measured one.", "The energies here count from a higher, metastable form."], "adsorption_energy_eV": {"r²SCAN+rVV10": -1.05, "rev-vdW-DF2": -0.98, "vdW-DF2": null, "optB88-vdW": -1.13}, "why_null": {"vdW-DF2": "The slab doesn't keep its form in that functional, where atoms of the clean one moved by up to 1.0 Å."}, "agreement": "The 3 functionals agree on the sign. They span 0.15 eV, or 14% of r²SCAN+rVV10's value.", "in_r²SCAN+rVV10": {"geometry": {"about": "A bond here is a distance within 0.4 Å of the sum of two covalent radii, or 0.3 Å with H.", "binding": "2 of its C are each bonded to 1 Ti of the surface; its B is bonded to 1 Si of the surface. Within the slab 2 Si–Si and 2 Si–Ti bonds opened and 1 Si–Ti and 1 Si–Si bonds formed.", "bonds_to_the_surface": {"adsorbate C (which had bonds to 1 B and 3 H) to surface Ti": {"ang": [2.45, 2.68], "bond_index_ICOBI": [0.14, 0.1]}, "adsorbate B (which had bonds to 3 C) to surface Si": {"ang": [2.15], "bond_index_ICOBI": [0.68]}}, "height_of_its_lowest_B_over_the_outermost_Si_and_Ti_ang": 1.98, "its_most_changed_bonds_free_and_adsorbed_ang": {"B–C": [[1.567, 1.637], [1.568, 1.629], [1.567, 1.624]], "C–H": [[1.091, 1.117], [1.091, 1.109], [1.091, 1.106], [1.099, 1.113]]}, "angles_free_and_adsorbed_deg": {"at its bonded B": [[119.6, 120.1, 120.3], [109.1, 112.9, 114.8]]}, "largest_move_in_the_slab_but_for_H_ang": {"Si": 1.23}, "shortest_distance_to_its_periodic_images_ang": 8.25}, "parts_of_the_energy_eV": {"straining_the_slab": 0.37, "straining_the_adsorbate": 1.04, "joining_the_two_in_those_shapes": -2.46}, "rVV10's_term_within_the_whole_eV": -0.41, "bader_charges_e": {"net_on_the_adsorbate's_atoms": -0.54, "at_its_closest_bonds_before_and_after": {"adsorbate B (which had bonds to 3 C)": [2.08, 1.59], "surface Si": [-0.66, -0.54], "adsorbate C (which had bonds to 1 B and 3 H)": [-0.67, -0.68], "surface Ti": [1.23, 1.33]}}, "dipole_of_the_free_adsorbate_debye": 0.04, "work_function_clean_and_covered_eV": [3.84, 3.71], "d_band_centre_of_the_clean_site_from_the_fermi_level_eV": {"Ti": 0.96}, "other_relaxed_structures": [{"binding": "2 of its C are each bonded to 1 Ti of the surface; its B is bonded to 1 Si of the surface; 1 of its H is bonded to 1 Ti of the surface.", "closest_bonds": ["adsorbate C (which had bonds to 1 B and 3 H) to surface Ti, 2.41 Å", "adsorbate B (which had bonds to 3 C) to surface Si, 2.17 Å"], "energy_from_the_same_zero_eV": -1.0}, {"binding": "1 of its C is bonded to 1 Ti of the surface; its B is bonded to 1 Si of the surface; 1 of its H is bonded to 1 Ti of the surface.", "closest_bonds": ["adsorbate C (which had bonds to 1 B and 3 H) to surface Ti, 2.35 Å", "adsorbate B (which had bonds to 3 C) to surface Si, 2.19 Å"], "energy_from_the_same_zero_eV": -0.93}], "structure": {"about": "In Å, from the slab's nearest atom, with z along the outward normal.", "cell_ang": [[12.547, 0.0, 0.0], [-1.763, 12.492, 0.0], [0.0, 0.0, 27.0]], "adsorbate": ["B -0.38 -0.21 2.11", "C -1.01 1.23 2.53", "H -1.17 1.32 3.61", "H -2.00 1.44 2.08", "H -0.30 2.06 2.32", "C 1.17 -0.40 2.62", "H 1.19 -0.54 3.71", "H 1.66 -1.32 2.24", "H 1.82 0.46 2.42", "C -1.25 -1.51 2.57", "H -1.30 -1.54 3.67", "H -0.78 -2.49 2.34", "H -2.31 -1.53 2.28"], "nearest_atoms_of_the_slab": ["Si 0.00 0.00 0.00", "Ti -0.80 2.53 0.20", "Ti -1.63 -2.26 0.27", "Ti 2.62 -0.67 0.12", "Si -4.36 -2.51 0.78", "Si 1.84 1.92 0.05", "Si 1.06 -2.97 0.02", "Si -3.50 -0.55 -0.24", "Si -3.59 3.10 0.06", "Si -0.76 -4.95 0.19", "Si 3.57 -3.07 0.10", "Si 0.94 4.49 0.14", "Si 4.37 1.25 0.15", "Si -3.26 -4.46 0.14", "Si -4.99 -0.34 -2.08", "Ti -5.49 0.97 0.10"]}}, "as_the_other_functionals_relaxed_it": {"rev-vdW-DF2": {"lattice_longer_by_percent": 0.6, "bond_from_its_C_to_Ti_ang": 2.44}, "optB88-vdW": {"lattice_longer_by_percent": 1.0, "bond_from_its_C_to_Ti_ang": 2.51}}, "orbital_levels_from_the_vacuum_eV": {"about": "An empty level within 1.2 eV of the vacuum is left out.", "r²SCAN+rVV10": {"free_adsorbate": {"highest_filled": -7.38}}}, "runs_below": "They are those on the slab with its adsorbate, and any that ran out of memory. The references' had like inputs, and are left out with their warnings. The first steps were stopped after six on purpose, which the DFT code can call a failure.", "run_times": ["relaxations with a learned potential, and not DFT (109 atoms): 34 s on one shared H100.", "search for poses with the learned potential PET-MAD-S 1.6.0 and D3 (109 atoms): 1,295 s on 16 vCPUs (AMD EPYC).", "r²SCAN+rVV10 first steps from several poses in the DFT code, 3 runs (109 atoms): 856 to 2,105 s each on 8 vCPUs (AMD EPYC, Intel Xeon).", "r²SCAN+rVV10 relaxation, 5 runs (109 atoms): 224 to 610 s each on 8 vCPUs (AMD EPYC, Intel Xeon).", "r²SCAN+rVV10 single point, 3 runs (109 atoms): 263 to 1,189 s each on 16 vCPUs (AMD EPYC, Intel Xeon).", "rev-vdW-DF2 relaxation (109 atoms): 800 s on 8 vCPUs (Intel Xeon).", "rev-vdW-DF2 single point (109 atoms): 132 s on 16 vCPUs (Intel Xeon).", "vdW-DF2 relaxation (109 atoms): 875 s on 8 vCPUs (AMD EPYC).", "vdW-DF2 single point (109 atoms): 142 s on 16 vCPUs (Intel Xeon).", "optB88-vdW relaxation (109 atoms): 517 s on 8 vCPUs (Intel Xeon).", "optB88-vdW single point (109 atoms): 84 s on 16 vCPUs (AMD EPYC)."]}